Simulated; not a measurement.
{"formula": "AgCrSe2", "space_group": "P-3m1", "property": "effective masses", "method": {"name": "r²SCAN without spin–orbit coupling or phonons, as the bare bands' conductivity masses, averaged over each edge's carriers at 300 K", "program": "The DFT code and BoltzTraP2 26.3.1", "known_error": "We have no test on magnets, whose masses depend strongly on the functional."}, "notes": ["A carrier's mass is the harmonic mean over directions.", "The distance to the next band is the least at one k-point, among the states within 0.1 eV of the edge.", "A density-of-states mass is that of one band with both spins which would hold as many carriers.", "Spin–orbit coupling splits a degenerate valence top, and can make the holes' density-of-states mass lighter.", "The moments are held in their order, which a real crystal may have lost at 300 K. Another order, even of nearly the same energy, can halve or double a heavy mass.", "Coordinates of k are in the reciprocal axes of the conventional cell.", "The remaining notes are on the crystal's structure and ground state.", "The crystal lies 15 meV per atom above another structure of this formula, a measured one (COD 9012117) in space group R3m.", "r²SCAN can choose the wrong magnetic order, or give one to a crystal that really has none."], "caution": "Some of these results are doubtful; see the notes after them.", "structure": {"cell": {"a": 3.749, "c": 6.522}, "sites": [["Ag", "1a", 0, 0, 0], ["Cr", "1b", 0, 0, 0.5], ["Se", "2d", "1/3", "2/3", 0.2879]], "relaxed_in": "r²SCAN", "starting_structure": "a calculated one from the Open Quantum Materials Database"}, "values": {"electron_mass_mₑ": 0.33, "electron_masses_by_direction_mₑ": {"in the ab plane": 0.29, "along c": 0.45}, "electron_density_of_states_mass_mₑ": 0.68, "effective_density_of_conduction_states_at_300_K_per_cm3": 1.4e+19, "conduction_bottom_at": "near k = (0.28, 0, 0.35)", "distance_to_the_next_conduction_band_of_its_spin_eV": 1.2, "distance_to_the_conduction_bottom_of_the_other_spin_eV": 1.04, "hole_mass_mₑ": 0.72, "hole_masses_by_direction_mₑ": {"in the ab plane": 0.91, "along c": 0.51}, "hole_density_of_states_mass_mₑ": 1.4, "effective_density_of_valence_states_at_300_K_per_cm3": 4e+19, "valence_top_at": "A", "distance_to_the_next_valence_band_of_its_spin_eV": 0.0, "distance_to_the_valence_top_of_the_other_spin_eV": 0.09}, "ground_state": {"method": "r²SCAN", "program": "dft", "energy_above_hull_meV_per_atom": 15, "magnetic_order": "ferromagnetic"}, "notes_on_the_results": {"notes": ["Two bands of one spin meet at the valence top, to within 5 meV.", "The gap of these bands, 0.30 eV, is well under HSE06's, 0.59, but HSE06 can overstate the gaps of such compounds, so either may be the nearer.", "The real crystal may be a metal, without these band edges.", "The remaining notes are on the crystal's structure and ground state.", "The gap depends on the magnetic order: on the k-points of the final runs in r²SCAN, an order with opposed spins at +2.5 meV per Cr has a gap about 0.3 eV wider than the given order's.", "Calculated moments can open a gap as narrow as this crystal's in one that is really a metal, as r²SCAN's do in TaSe₂, though a real gap may also be wider."]}, "run_times": {"this_property": ["r²SCAN single point with band energies, 4 runs (4 atoms, 576 k-points, spin-polarised): from 11 s (bands at 1 k-point) to 20 s (bands at 278 k-points) on 4 vCPUs (Intel Xeon), summing to 66 s.", "r²SCAN single point with band energies, 2 runs (4 atoms, 576 k-points, bands at 320 k-points, spin-polarised): 10 to 14 s each on 16 vCPUs (Intel Xeon).", "BoltzTraP2, band interpolation and Boltzmann transport (4 atoms, 5 bands, 593 irreducible k-points): 15 s on 4 vCPUs (AMD EPYC).", "Together these used 12 vCPU-minutes."]}}